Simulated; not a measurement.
{"formula": "TiGeTe4", "space_group": "Cmc2_1", "property": "Seebeck coefficient against doping and temperature", "of": {"carriers": "electrons"}, "method": {"name": "Boltzmann equation at a constant relaxation time, on r²SCAN's bands with spin–orbit coupling and without rVV10", "program": "The DFT code and BoltzTraP2 26.3.1", "known_error": "In our tests on 18 doped crystals with gaps under 1 eV in r²SCAN, it missed 76 measured coefficients by 24 μV/K in the median, and nine in ten by under 100. Our checks add no k-points between the lines that a note describes, so a value can occasionally be off by several times what they show, above all where many bands cross near an edge, as in a supercell."}, "notes": ["The undoped values hang on the gap, and the coefficient above all on the assumption that electrons and holes have the same relaxation time.", "Each mass is that of one parabolic band with as many electrons and the same conductivity or Seebeck coefficient. Those are of the electrons alone, and count the undoped crystal's own among them.", "The values without an axis are for grains of all orientations side by side.", "While one sign of carrier conducts, the coefficient depends on how the relaxation time changes with energy, and not on its length. The second set of values has scattering in proportion to the density of states, which in doped crystals missed measurements by more, nearly always falling short, and sometimes had the wrong sign.", "The highest power factor is sought among the dopings of 10¹⁷ to 10²¹ per cm³ that give the coefficient the carriers' own sign, and leave the Fermi level within 0.5 eV of the gap.", "Doping only moves the Fermi level in the static crystal's bands, which is crude at 10²¹ per cm³. Phonon drag and polarons are left out, and whether the crystal can be so doped or so heated isn't calculated."], "caution": "Some of these results are doubtful; see the notes after them.", "values": {"net_doping_per_cm3": [1e+18, 1e+19, 1e+20, 1e+21], "seebeck_coefficient_microvolt_per_K": {"300 K": [-486, -327, -153, -33], "600 K": [-6, -193, -227, -73], "900 K": [46, 12, -184, -110]}, "seebeck_coefficient_with_scattering_by_density_of_states_microvolt_per_K": {"300 K": [-347, -252, -88, 3], "600 K": [137, 7, -153, -13], "900 K": [102, 88, -59, -40]}, "seebeck_coefficient_by_axis_microvolt_per_K": {"a": {"300 K": [-502, -332, -157, -35], "600 K": [-55, -232, -231, -72], "900 K": [42, 5, -190, -104]}, "b": {"300 K": [-491, -322, -148, -27], "600 K": [-49, -220, -219, -58], "900 K": [7, -25, -188, -93]}, "c": {"300 K": [-432, -315, -144, -36], "600 K": [117, -72, -223, -94], "900 K": [83, 56, -160, -144]}}, "conductivity_over_relaxation_time_1e18_per_ohm_m_s": {"300 K": [0.042, 0.4, 3.5, 19], "600 K": [0.42, 0.49, 2.6, 16], "900 K": [1.7, 1.6, 2.4, 13]}, "conductivity_over_relaxation_time_by_axis_1e18_per_ohm_m_s": {"a": {"300 K": [0.074, 0.7, 6.3, 37], "600 K": [0.67, 0.85, 4.9, 31], "900 K": [2.9, 2.9, 4.4, 24]}, "b": {"300 K": [0.028, 0.26, 2.2, 11], "600 K": [0.23, 0.29, 1.6, 9.1], "900 K": [0.88, 0.88, 1.4, 7.1]}, "c": {"300 K": [0.025, 0.23, 1.9, 9.9], "600 K": [0.35, 0.33, 1.4, 8.8], "900 K": [1.3, 1.2, 1.4, 7.8]}}, "undoped_seebeck_coefficient_microvolt_per_K": {"300 K": 10, "600 K": 20, "900 K": 50}, "undoped_seebeck_coefficient_with_scattering_by_density_of_states_microvolt_per_K": {"300 K": 292, "600 K": 148, "900 K": 103}, "undoped_seebeck_coefficient_by_axis_microvolt_per_K": {"a": {"300 K": -108, "600 K": -28, "900 K": 46}, "b": {"300 K": -105, "600 K": -24, "900 K": 10}, "c": {"300 K": 244, "600 K": 135, "900 K": 86}}, "undoped_conductivity_over_relaxation_time_1e18_per_ohm_m_s": {"300 K": 0.014, "600 K": 0.42, "900 K": 1.7}, "undoped_conductivity_over_relaxation_time_by_axis_1e18_per_ohm_m_s": {"a": {"300 K": 0.02, "600 K": 0.67, "900 K": 2.9}, "b": {"300 K": 0.0075, "600 K": 0.23, "900 K": 0.88}, "c": {"300 K": 0.014, "600 K": 0.36, "900 K": 1.3}}, "undoped_carriers_of_each_sign_per_cm3": {"300 K": 1.6e+17, "600 K": 6.6e+18, "900 K": 3.5e+19}, "fermi_level_above_the_conduction_band_bottom_eV": {"300 K": [-0.09, -0.03, 0.04, 0.2], "600 K": [-0.15, -0.12, -0.01, 0.18], "900 K": [-0.17, -0.16, -0.07, 0.14]}, "conductivity_mass_in_electron_masses": {"300 K": [0.7, 0.71, 0.81, 1.5], "600 K": [1.0, 1.0, 1.1, 1.7], "900 K": [1.4, 1.4, 1.5, 2.2]}, "seebeck_mass_in_electron_masses": {"300 K": [1.3, 1.3, 1.4, 1.1], "600 K": [1.3, 1.3, 1.4, 1.3], "900 K": [1.4, 1.4, 1.4, 1.4]}, "highest_power_factor_over_relaxation_time_1e10_W_per_m_K2_s": {"300 K": 8.1, "600 K": 15, "900 K": 19}, "doping_at_that_power_factor_per_cm3": {"300 K": 1e+20, "600 K": 2e+20, "900 K": 5e+20}, "seebeck_coefficient_at_that_power_factor_microvolt_per_K": {"300 K": -148, "600 K": -169, "900 K": -156}, "gap_of_these_bands_eV": 0.25}, "structure": {"cell": {"a": 3.906, "b": 16.006, "c": 10.859}, "sites": [["Ti", "4a", 0, 0.1544, 0], ["Ge", "4a", 0, 0.2696, 0.1838], ["Te", "4a", 0, 0.1206, 0.7272], ["Te", "4a", 0, 0.2254, 0.4241], ["Te", "4a", 0, 0.3952, 0.6853], ["Te", "4a", 0, 0.4754, 0.4659]], "relaxed_in": "r²SCAN+rVV10", "starting_structure": "a calculated one, made by putting other elements into a structure from the Materials Project or the Crystallography Open Database and relaxing it with the learned potential PET-OMat"}, "ground_state": {"method": "r²SCAN+rVV10", "program": "dft", "energy_above_hull_meV_per_atom": 8, "magnetic_order": "none"}, "notes_on_the_results": {"notes": ["The undoped crystal's own electrons and holes change the coefficient by 10 μV/K or more up to 10¹⁸ per cm³ at 300 K, up to 10¹⁹ at 600 K and up to 10²⁰ at 900 K, and the second set's often at heavier doping and lower temperature too. Those values, of which some even have their sign reversed, hang on the gap, and on giving electrons and holes the same relaxation time. r²SCAN usually makes a gap too narrow.", "The bands have a gap of 0.25 eV, against a gap of 0.33 eV without spin–orbit coupling.", "Within 0.3 eV of their bottom, the conduction bands have minima at the zone-boundary point k = (0, 0, 0.5) (one valley, shared by 2 bands), at the zone-boundary point k = (0, 1, 0) (one valley, in one spin–orbit branch, 0.10 eV higher), at a point near k = (0, 0.83, 0) (2 valleys, in one spin–orbit branch, 0.16 eV higher), at the zone-boundary point k = (0, 1, 0) (one valley, in one spin–orbit branch, 0.19 eV higher) and further off at other points. Here k is in the reciprocal axes of the conventional cell. Valleys with a barrier of under 15 meV between them count as one. Where the coupling parts the spins, a valley that is named for a point may lie beside it. Where two bands cross, the interpolation can make the crossing look like a valley.", "The sums count the calculated bands' states within 1.2 eV of the band edges, with BoltzTraP2's limit on the Fermi function's argument (fd._FD_XMAX) set to 60. For the second set, our script finds the mean squared velocity at each energy in bins of 0.005 meV, on up to eight randomly shifted k-meshes.", "BoltzTraP2 interpolated the bands from 333 k-points that symmetry leaves distinct, and misses further points near the edges by about 2 meV. The crystal's lattice planes lie up to 10.9 Å apart, so each k-point near a band edge was put on a line of 12 across the zone, at right angles to those planes. As a check, the sums were repeated with lines of half as many, and with a Fourier series that is smoother from one line to the next, and on a coarser mesh of the interpolated bands, each time with other random shifts. That changes the given tables of Seebeck coefficients and conductivities by 4% or less, with a coefficient's size taken as at least 86 μV/K and at most 500.", "The remaining notes are on the crystal's structure and ground state.", "In r²SCAN+rVV10, a gap as narrow as this crystal's is often half the real one, or less."]}, "run_times": {"this_property": ["r²SCAN single point, 2 runs (12 atoms): 20 s (48 k-points) and 29 s (120 k-points) on 4 vCPUs (AMD EPYC).", "r²SCAN single point with band energies (12 atoms, 80 k-points, bands at 100 k-points): 29 s on 16 vCPUs (AMD EPYC).", "r²SCAN single point with band energies, 2 runs (12 atoms, 80 k-points): 36 s (bands at 7 k-points) and 41 s (bands at 18 k-points) on 4 vCPUs (AMD EPYC).", "r²SCAN+SOC single point with band energies, 3 runs (12 atoms, 81 k-points): from 46 s (bands at 28 k-points) to 2.3 min (bands at 71 k-points) on 16 vCPUs, summing to 4.0 min.", "r²SCAN+SOC single point with band energies (12 atoms, 81 k-points, bands at 187 k-points): 6.0 min on 16 vCPUs (Intel Xeon).", "BoltzTraP2, band interpolation and Boltzmann transport, 4 runs (12 atoms, 28 bands): from 21 s to 75 s (both of those: 333 irreducible k-points) on 4 vCPUs (AMD EPYC), summing to 2.4 min.", "BoltzTraP2, band interpolation and search for valleys (12 atoms, 28 bands, 152 irreducible k-points): 2 s on 4 vCPUs (AMD EPYC).", "Together these used 3.1 vCPU-hours."]}}